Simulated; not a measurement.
{"defect": "F in place of O", "place": "2.7 Å from the electrode's outer plane at interface 1", "stack": "amorphous HfO₂ between Pt(111) electrodes", "series": ["F in place of O, in a stack of amorphous HfO₂ between Pt(111) electrodes, by its depth", "Impurities in place of O at interface 1, in a stack of amorphous HfO₂ between Pt(111) electrodes, by the element", "F in place of O at the interface, for amorphous HfO₂ between electrodes, by the electrode"], "model": "The clean cell has 213 atoms and an area of 101 Å², with sides of 10.0 and 10.0 Å. It repeats the electrode and the oxide with no vacuum, so it's a shorted capacitor with two interfaces, whose outer planes of metal are 19.1 Å apart. The electrode is 5 atomic planes of fcc Pt(111). It has r²SCAN's lattice. The oxide has its exact formula, with no further oxygen for the electrode. So thin a glass lies partly in layers along the electrodes. The learned potential PET-MAD melted the oxide and cooled it over 19 ps to its bulk's density, with springs that kept the electrode whole and the layers from mixing. r²SCAN took the lowest of 3 such stacks, tried 28 local disturbances on it (none of the last round lowered it by over 0.06 eV), and relaxed its atoms and period. It is one model, and a real interface has many structures. A barrier comes from a straight line through the oxide's inner potentials, extended towards the metal, though in a glass they can bend. ", "method": "Plane-wave PAW DFT, with waves that fade out about a cutoff of 510 eV and end at 561, a shifted 2×2×1 k-mesh and 0.2 eV of Gaussian smearing, extrapolated to none. The meta-GGA r²SCAN relaxed all the atoms. The screened hybrid HSE06, the meta-GGA LAK and the GGA PBEsol are single points on its structures. Each functional's last run had a search for lower electronic states, and a free spin unless a note says otherwise. A hybrid gives the oxide the widest gap of these, and is the least suited to the metal. The learned potential PET-MAD relaxed 13 starts at this site. r²SCAN relaxed 3 of the resulting forms. Before r²SCAN's lowest form was chosen, another learned potential relaxed 64 distortions of the best so far, and r²SCAN relaxed 2 of the new forms that it gave. The lattice is the clean stack's. Every formation energy includes r²SCAN's step to a 4×4×1 mesh, which is −0.00 eV. The oxide's band edges are its bulk's in the same functional, lined up by the potential at its inner atoms. A glass's lie in the tails of its bands. The cell is neutral, so any charge on the defect comes from the electrodes, whose Fermi level sets it. Every value is for this cell's 9.9 × 10¹³ defects per cm², with no correction to a lone defect. Inside the oxide that density favours smaller charges, lowers a positive defect's levels and raises a negative one's. No value has vibrations or temperature.", "known_errors": "Against 10 measured barriers for electrons, in stacks with stoichiometric interfaces, HSE06 was 1.34 eV off on average (42% of their size), mostly too low. That failed our check, as it did no better between like cases than predicting no change. Against 8 measured barriers for electrons, in stacks with oxidised interfaces, HSE06 was 0.80 eV off on average (25% of their size), mostly too low. That failed our check, as it did no better between like cases than predicting no change. A defect's shift of the barrier had the measured sign in 9 of 9 cases in HSE06, as a median over sites, though 7 of those medians were under 0.1 eV. No formation energy or size of a shift was checked. Where this model's barriers differ from a real gate's, a defect inside the oxide can take another charge there, and its energy differs by about its charge times that. In r²SCAN, doubling the cell's area (at one k-point) lowered the formation energies of charged defects inside the oxide by 0.07 to 0.21 eV in HfO₂ (four cases, averaging 3.5% of their mean size) and by 0.4 to 0.5 eV in SiO₂ (three, 23%). It moved two in amorphous Al₂O₃ by −0.1 and +0.7 eV, the second of which had rebuilt the small cell's glass, and two at an interface by up to 0.06 eV. A harder search, from other random starts, agreed within 0.02 eV in 22 of 23 sampled cases, and lowered one O vacancy in a glass by 1.4 eV (23%). Both used only PET-MAD. Further starts from another learned potential lowered 5 of 50 cases by over 0.1 eV, by a median of 0.4 eV (19%) and up to 4.8, and the method says whether this case had those. No search annealed, so a lower form can still be missed, above all in a glass.", "notes": ["With a free spin HSE06 makes a false magnet of this electrode (0.46 μB on its average atom), so its values here have no spin.", "With a free spin LAK makes a false magnet of this electrode (0.43 μB on its average atom), so its values here have no spin."], "conventions": "A formation energy exchanges atoms with F₂ molecules and O₂ molecules. Edges and peaks count from the Fermi level, and the near atoms' places from the defect, with z rising through the oxide from interface 1 to 2. The barrier runs from the Fermi level to the oxide's conduction edge. The bands' shift fades towards a far electrode because the two are shorted. The barrier's shift follows that of the bands back to the nearer interface, and a positive one raises the electrode's effective work function. A peak is one in the density of Kohn–Sham states on the oxide's atoms near the defect, between −5 and +2.8 eV, and isn't a charge transition level. An orbital of both spins that lay wholly on those atoms would count as two states.", "the_site_in_the_clean_stack_in_r²SCAN": [{"atom": "O115", "bonds_angstrom": ["Hf 2.00", "Hf 2.04", "Pt 2.08"], "bader_charge": -1.2}], "formation_energy_eV": {"HSE06": -0.87, "LAK": -1.1, "r²SCAN": -0.9, "PBEsol": -0.7}, "electron_barrier_of_the_clean_interface_eV": {"HSE06": 3.23, "LAK": 2.77, "r²SCAN": 2.7, "PBEsol": 2.36}, "shift_of_that_barrier_eV": {"HSE06": -0.02, "LAK": -0.02, "r²SCAN": -0.01, "PBEsol": -0.01}, "agreement_of_the_functionals": {"formation_energy": "the same sign in all, with a spread of 0.40 eV, or 45% of its mean size", "shift_of_the_barrier": "within 0.02 eV of zero in all, with a spread of 0.01 eV"}, "relaxed_structure": {"r²SCAN": {"bonds_angstrom": {"F214": {"Hf168": 2.08, "Hf154": 2.09}}, "largest_move_of_a_host_atom_angstrom": {"within 5 Å": 0.24, "beyond": 0.09}, "near_atoms_angstrom": {"F214": [0.0, 0.0, 0.0], "Hf168": [1.53, -1.4, -0.19], "Hf154": [-2.07, 0.15, 0.28], "O127": [2.49, 0.32, 0.23], "O128": [-1.32, 1.04, 1.99], "O113": [-1.54, -1.52, 1.46], "O142": [1.3, -1.64, 1.77], "Pt62": [0.0, -0.51, -2.72], "Hf200": [-0.14, -0.52, 2.77], "O76": [-1.99, 2.11, -0.4], "O99": [-0.44, -2.9, -0.54], "O144": [1.24, 1.06, 2.63], "O174": [0.78, 3.01, 0.12], "Hf204": [2.31, 2.2, 1.27], "Pt74": [-1.98, 1.57, -2.46], "Pt63": [0.72, 2.13, -2.73], "Hf143": [-0.88, 3.13, 1.53]}}}, "other_minima_without_the_electronic_search": {"r²SCAN": [{"eV_higher": 0.18, "bonded_to": "two Hf"}]}, "electrons": {"HSE06": {"oxide_edges_nearest_the_defect_in_the_clean_stack_eV": {"valence": -2.32, "conduction": 3.23}, "those_edges_as_the_layer_of_defects_shifts_them_eV": {"valence": -2.34, "conduction": 3.21}, "peaks_that_it_adds_in_that_gap": "none found", "bader_electrons_gained_by_the_electrode": 0.45, "bader_charges": {"F214": -0.81, "Hf168": 2.67, "Hf154": 2.69}, "their_changes_from_the_clean_stack": {"Hf168": 0.02, "Hf154": -0.01}, "shift_of_the_oxide's_bands_eV_by_distance_from_that_interface": {"4 Å": -0.02, "8 Å": -0.01, "10 Å": -0.01, "13 Å": -0.01, "15 Å": -0.01}}, "LAK": {"oxide_edges_nearest_the_defect_in_the_clean_stack_eV": {"valence": -1.81, "conduction": 2.77}, "those_edges_as_the_layer_of_defects_shifts_them_eV": {"valence": -1.83, "conduction": 2.75}, "peaks_that_it_adds_in_that_gap": "none found", "bader_electrons_gained_by_the_electrode": 0.47, "bader_charges": {"F214": -0.81, "Hf168": 2.68, "Hf154": 2.69}, "their_changes_from_the_clean_stack": {"Hf168": 0.02, "Hf154": -0.01}, "shift_of_the_oxide's_bands_eV_by_distance_from_that_interface": {"4 Å": -0.02, "8 Å": -0.01, "10 Å": -0.01, "13 Å": -0.01, "15 Å": -0.01}}, "r²SCAN": {"oxide_edges_nearest_the_defect_in_the_clean_stack_eV": {"valence": -1.74, "conduction": 2.71}, "those_edges_as_the_layer_of_defects_shifts_them_eV": {"valence": -1.76, "conduction": 2.69}, "peaks_that_it_adds_in_that_gap": "none found", "bader_electrons_gained_by_the_electrode": 0.44, "bader_charges": {"F214": -0.79, "Hf168": 2.62, "Hf154": 2.64}, "their_changes_from_the_clean_stack": {"Hf168": 0.02, "Hf154": -0.01}, "spin_on_the_near_atoms_muB": 0.0, "shift_of_the_oxide's_bands_eV_by_distance_from_that_interface": {"4 Å": -0.02, "8 Å": -0.01, "10 Å": -0.01, "13 Å": -0.01, "15 Å": 0.0}}, "PBEsol": {"oxide_edges_nearest_the_defect_in_the_clean_stack_eV": {"valence": -1.52, "conduction": 2.37}, "those_edges_as_the_layer_of_defects_shifts_them_eV": {"valence": -1.53, "conduction": 2.36}, "peaks_that_it_adds_in_that_gap": "none found", "bader_electrons_gained_by_the_electrode": 0.41, "bader_charges": {"F214": -0.77, "Hf168": 2.51, "Hf154": 2.52}, "their_changes_from_the_clean_stack": {"Hf168": 0.02, "Hf154": -0.01}, "spin_on_the_near_atoms_muB": 0.0, "shift_of_the_oxide's_bands_eV_by_distance_from_that_interface": {"4 Å": -0.01, "8 Å": -0.01, "10 Å": -0.01, "13 Å": 0.0, "15 Å": 0.0}}}, "run_times": ["search of the defect's forms with the learned potential PET-MAD (213 atoms): 161 s on 16 vCPUs (AMD EPYC).", "relaxation with r²SCAN, 6 runs (213 atoms): 173 to 649 s each on 16 vCPUs (AMD EPYC, Intel Xeon).", "single point with r²SCAN, 4 runs (213 atoms): 204 to 870 s each on 32 vCPUs (AMD EPYC, Intel Xeon).", "relaxations with a learned potential, and not DFT (213 atoms): 7 s on one shared H100.", "single point with HSE06, 3 runs (213 atoms): 72 to 437 s each on one H200.", "single point with LAK (213 atoms): 2,250 s on 32 vCPUs (AMD EPYC).", "single point with LAK, 2 runs (213 atoms): 504 to 518 s each on 16 vCPUs (AMD EPYC, Intel Xeon).", "single point with PBEsol, 2 runs (213 atoms): 351 to 518 s each on 32 vCPUs (AMD EPYC, Intel Xeon)."]}